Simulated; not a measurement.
{"formula": "Mg2GaCr3S8", "space_group": "R-3m", "property": "orbital make-up of the electronic states", "method": {"name": "r²SCAN, with Löwdin's projections of the states", "program": "our DFT code", "known_error": "In our tests on 61 crystals, our DFT code and VASP agreed within 0.05 eV on a centre and 1 point on a share nine times in ten, but another choice of orbitals often changes a share by 10 to 60% of itself, and typically moves a centre by 0.1 eV, or by 0.3 for an early metal's d and 0.7 for a metal's p."}, "notes": ["Our DFT code projects the states on free atoms' orbitals, made orthogonal by Löwdin's method, and our own script averages over energy, so counts and shares are approximate.", "A shell's centre is the mean energy of the middle 80% of its filled states, over all its element's atoms, and its marks are the means around their 10% and 90% points. Its count includes its share of the bonds, so a formally empty shell has one too.", "Energies are from the valence-band top, and states are counted down to −17 eV. A shell may have gaps between its marks, so its centre is a mean and needn't be a level. Weight in a distant band can pull a mark far out, and the centre too.", "The shares of the highest filled and the lowest empty state are means over any states that are degenerate with them. Those within 0.3 eV can differ, since a flatter band nearby can outweigh that state.", "The rest of the states lies in shells that aren't named, such as most elements' outer s, or in no orbital, as between the atoms. Most metals' empty p shells aren't projected on, so their neighbours' counts and shares take in part of that weight.", "The remaining notes are on the crystal's structure and ground state.", "r²SCAN can choose the wrong magnetic order, or give one to a crystal that really has none."], "caution": "The crystal's structure or ground state is in some doubt; see the notes after the results.", "structure": {"cell": {"a": 7.217, "c": 17.694}, "sites": [["Mg", "6c", 0, 0, 0.3756], ["Ga", "3a", 0, 0, 0], ["Cr", "9d", 0.5, 0, 0.5], ["S", "6c", 0, 0, 0.2378], ["S", "18h", 0.151, 0.849, 0.0887]], "relaxed_in": "r²SCAN", "starting_structure": "a calculated one from the Materials Project"}, "values": {"filled_shells": {"Ga 4s": {"electrons_per_atom": 1.0, "centre_eV": -6.94, "lower_mark_eV": -13.3, "upper_mark_eV": -2.8}, "Ga 4p": {"electrons_per_atom": 1.7, "centre_eV": null, "lower_mark_eV": null, "upper_mark_eV": -1.5}, "Cr 3d": {"electrons_per_atom": 4.6, "centre_eV": -1.68, "lower_mark_eV": -4.7, "upper_mark_eV": -0.4}, "S 3p": {"electrons_per_atom": 4.9, "centre_eV": -2.37, "lower_mark_eV": -4.4, "upper_mark_eV": -0.5}}, "shares_within_0.3_eV_of_the_valence_band_top_percent": {"S 3p": 68, "Cr 3d": 29, "Ga 4p": 1, "the rest": 3}, "shares_within_0.3_eV_of_the_conduction_band_bottom_percent": {"Cr 3d": 40, "S 3p": 24, "Ga 4s": 19, "Ga 4p": 1, "the rest": 16}, "shares_of_the_highest_filled_state_percent": {"S 3p": 84, "Cr 3d": 14, "the rest": 2}, "shares_of_the_lowest_empty_state_percent": {"Ga 4s": 34, "Cr 3d": 25, "S 3p": 22, "the rest": 19}}, "ground_state": {"method": "r²SCAN", "program": "our DFT code", "energy_above_hull_meV_per_atom": 28, "magnetic_order": "antiferromagnetic"}, "notes_on_the_results": {"notes": ["Part of Ga 4p lies far down, among the s bands, which pull its lower mark down to −12.6 eV, and can pull its centre too, which comes out at −6.79 eV, so neither is given as a value.", "The remaining notes are on the crystal's structure and ground state.", "Without a U, the gap in r²SCAN of a compound with moments on an open d shell can be several times too narrow."]}, "run_times": {"this_property": ["Our DFT code, r²SCAN single point with density of states (28 atoms, 4×4×4 k-mesh, 9×9×9 k-mesh for the density of states, spin-polarised): 1.7 min on 16 vCPUs (AMD EPYC)."]}}